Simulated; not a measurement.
{"material": "Al₃Sc(111) on HfSiO₄(101) (zircon structure)", "family": "metal films on ceramics with which they would react", "design": {"metal": "Al3Sc(111)", "substrate": "HfSiO4(101)"}, "interface": "Al₃Sc(111) on HfSiO₄(101) (zircon structure)", "metal_structure": "L1₂", "model": "A clean film on a clean face, at 0 K. It is strained to a common cell with at least six of its atoms to a layer, and never to a smaller one or a multiple of that, even where the two lattices match, so it usually meets the face at many different sites. The work of adhesion is the work to part them, or twice the metal's surface energy if that is less. The contact angle follows from it by the Young–Dupré equation.", "method": "r²SCAN+rVV10 with PAW at 450 eV, in the DFT code. The learned potential PET-MAD searched for the face's reconstruction and the film's placing, and DFT relaxed the lowest that it found, with the ceramic's lower half held and the film's outer layers rigid. There is no dipole correction. Each material's crystal and surface energy, and an insulator's band edges, were calculated once beforehand, and aren't among this design's timed runs.", "check_against_measurements": {"summary": "This method failed its check. On 45 pairs that would react, changes in the work of adhesion were 1.3 J/m² from those of liquid drops, mostly read at second hand, where 0.45 was allowed and predicting none gives 0.94. Under half of the large changes had the right sign. The drops' works were divided by 0.78, for temperature. A real drop lies on the products of its reaction, while this film lies on the unreacted crystal. The angle was not scored, and the height and any barrier are unchecked.", "properties": {}}, "warnings": ["The film is perfectly ordered, and none of its elements is let gather at a face. Its contact angle is only formal."], "caution": "Some of these results are doubtful; see the notes after them.", "work_of_adhesion_J_per_m2": 1.03, "work_to_part_J_per_m2": 1.03, "work_to_part_before_sides_relax_J_per_m2": 1.64, "work_to_part_by_PET_MAD_J_per_m2": 0.91, "given_back_as_sides_relax_J_per_m2": {"film": 0.16, "ceramic": 0.46}, "contact_angle_degrees": 108, "metal_surface_energy_J_per_m2": 1.5, "ceramic_surface_energy_mean_of_both_faces_J_per_m2": 2.01, "first_layer_above_highest_ceramic_atom_angstrom": 2.12, "first_layer_to_nearest_ceramic_atom": {"Al–Hf": {"least_angstrom": 2.85, "mean_angstrom": 3.23, "film_atoms": 12, "film_atoms_near_the_least": 8, "near_means_within_angstrom": 0.35}, "Al–O": {"least_angstrom": 1.94, "mean_angstrom": 2.9, "film_atoms": 12, "film_atoms_near_the_least": 3, "near_means_within_angstrom": 0.35}, "Al–Si": {"least_angstrom": 3.1, "mean_angstrom": 3.93, "film_atoms": 12, "film_atoms_near_the_least": 3, "near_means_within_angstrom": 0.35}, "Sc–Hf": {"least_angstrom": 3.12, "mean_angstrom": 3.26, "film_atoms": 4, "film_atoms_near_the_least": 3, "near_means_within_angstrom": 0.35}, "Sc–O": {"least_angstrom": 2.22, "mean_angstrom": 2.42, "film_atoms": 4, "film_atoms_near_the_least": 3, "near_means_within_angstrom": 0.35}, "Sc–Si": {"least_angstrom": 3.26, "mean_angstrom": 3.58, "film_atoms": 4, "film_atoms_near_the_least": 3, "near_means_within_angstrom": 0.35}}, "in_the_top_angstrom_of_a_cell_of_the_bare_face": "4 O, 1 Hf and 1 Si", "area_angstrom2": 116.5, "film_principal_strains": [0.0618, -0.0483], "angle_as_laid_between_film_shortest_in_plane_bond_and_face_shortest_repeat_degrees": 0.0, "k_mesh": [5, 1, 1], "electron_barrier_with_HSE06_edges_eV": 3.0, "ceramic_HSE06_gap_on_its_mesh_eV": 7.3, "barrier_range_over_the_middle_atoms_eV": 1.52, "barrier_definition": "The bulk's HSE06 conduction edge, lined up on the electrostatic potential at the slab's middle atoms, less the slab's r²SCAN+rVV10 Fermi level. The range is the span of those atoms' line-ups. That span is between single sites of a thin, relaxed slab, and isn't the mean's error. In 173 test designs the innermost atoms alone moved the mean by at most about 0.25 eV.", "bulk_HSE06_and_r2SCAN_edges_seconds_on_16_CPUs": 36, "crystals": ["Al₃Sc is indexed in Pm-3m, with a = 4.079 Å, as DFT relaxed it. It started from the Materials Project's entry mp-2121, which PET-MAD relaxed first."], "structure_relaxed_by_PET_MAD": {"cell_angstrom": [[5.518, 0.0, 0.0], [-0.927, 21.111, 0.0], [0.0, 0.0, 27.944]], "elements": ["Hf", "Hf", "Hf", "Hf", "O", "O", "O", "O", "O", "O", "O", "O", "O", "O", "O", "O", "O", "O", "O", "O", "Si", "Si", "Si", "Si", "Si", "Si", "Si", "Si", "O", "O", "O", "O", "O", "O", "O", "O", "O", "O", "O", "O", "O", "O", "O", "O", "Hf", "Hf", "Hf", "Hf", "Hf", "Hf", "Hf", "Hf", "O", "O", "O", "O", "O", "O", "O", "O", "O", "O", "O", "O", "O", "O", "O", "O", "Si", "Si", "Si", "Si", "Si", "Si", "Si", "Si", "O", "O", "O", "O", "O", "O", "O", "O", "O", "O", "O", "O", "O", "O", "O", "O", "Hf", "Hf", "Hf", "Hf", "Al", "Al", "Al", "Al", "Al", "Al", "Al", "Al", "Al", "Al", "Al", "Al", "Sc", "Sc", "Sc", "Sc", "Al", "Al", "Al", "Al", "Al", "Al", "Al", "Al", "Al", "Al", "Al", "Al", "Sc", "Sc", "Sc", "Sc", "Al", "Al", "Al", "Al", "Al", "Al", "Al", "Al", "Al", "Al", "Al", "Al", "Sc", "Sc", "Sc", "Sc", "Al", "Al", "Al", "Al", "Al", "Al", "Al", "Al", "Al", "Al", "Al", "Al", "Sc", "Sc", "Sc", "Sc"], "positions_angstrom": [[0.787, 1.461, 5.626], [4.694, 6.739, 5.626], [3.083, 12.017, 5.626], [1.471, 17.295, 5.626], [1.772, 3.197, 5.501], [0.16, 8.475, 5.501], [4.068, 13.753, 5.501], [2.456, 19.031, 5.501], [3.321, 5.29, 5.5], [1.71, 10.568, 5.5], [0.098, 15.846, 5.5], [4.933, 0.012, 5.5], [4.683, 2.662, 5.895], [3.071, 7.94, 5.895], [1.46, 13.218, 5.895], [-0.152, 18.496, 5.895], [2.343, 0.309, 6.289], [0.731, 5.587, 6.289], [4.638, 10.865, 6.289], [3.027, 16.143, 6.289], [2.073, 4.594, 6.246], [0.462, 9.872, 6.246], [4.368, 15.15, 6.246], [2.757, 20.428, 6.246], [4.738, 2.62, 7.476], [3.127, 7.898, 7.476], [1.516, 13.176, 7.476], [-0.096, 18.454, 7.476], [0.556, 1.631, 7.64], [4.463, 6.909, 7.64], [2.851, 12.187, 7.64], [1.24, 17.465, 7.64], [2.191, 4.507, 7.919], [0.579, 9.785, 7.919], [4.486, 15.063, 7.919], [2.875, 20.34, 7.919], [3.47, 2.039, 8.279], [1.858, 7.317, 8.279], [0.247, 12.595, 8.279], [4.154, 17.873, 8.279], [4.924, 4.003, 8.279], [3.313, 9.281, 8.279], [1.701, 14.559, 8.279], [0.09, 19.837, 8.279], [2.064, 0.515, 8.593], [0.452, 5.793, 8.593], [4.359, 11.071, 8.593], [2.748, 16.349, 8.593], [3.147, 3.808, 9.649], [1.504, 9.086, 9.624], [-0.063, 14.335, 9.599], [3.868, 19.629, 9.642], [0.287, 0.322, 9.974], [4.182, 5.584, 9.977], [2.506, 10.919, 9.977], [1.053, 16.086, 9.999], [1.798, 2.244, 10.033], [0.14, 7.535, 9.994], [4.041, 12.85, 9.977], [2.539, 17.986, 10.089], [1.387, 5.092, 10.463], [-0.293, 10.285, 10.337], [4.022, 15.44, 10.812], [2.097, 20.771, 10.333], [4.706, 2.761, 10.649], [3.026, 7.971, 10.609], [1.408, 13.368, 10.722], [-0.097, 18.525, 10.67], [0.463, 1.72, 10.783], [4.348, 6.982, 10.754], [2.72, 12.32, 10.753], [1.169, 17.483, 10.813], [1.562, 4.963, 12.111], [-0.142, 10.22, 11.987], [3.976, 15.51, 12.455], [2.356, 20.785, 11.952], [2.915, 4.044, 12.026], [1.185, 9.239, 11.944], [-0.245, 14.706, 13.078], [3.733, 19.89, 11.949], [0.504, 1.601, 12.371], [4.391, 6.916, 12.35], [2.901, 12.233, 12.333], [1.135, 17.327, 12.403], [0.381, 4.258, 13.006], [4.137, 9.632, 12.874], [2.679, 14.833, 13.212], [1.325, 20.009, 12.954], [3.36, 1.118, 12.6], [1.781, 6.349, 13.007], [0.164, 11.656, 12.614], [3.979, 17.042, 13.104], [4.38, 2.806, 12.746], [2.776, 8.166, 12.664], [1.241, 13.262, 12.867], [-0.291, 18.747, 12.8], [4.923, 19.921, 15.489], [1.736, 35.696, 15.144], [4.966, 30.322, 15.384], [2.225, 25.074, 15.406], [6.509, 17.431, 15.424], [3.189, 33.322, 15.426], [6.272, 27.908, 14.978], [3.648, 22.647, 15.491], [3.753, 17.327, 14.999], [5.956, 33.159, 15.484], [3.508, 27.991, 15.28], [6.385, 22.683, 15.4], [2.152, 20.036, 15.056], [4.488, 35.84, 15.378], [2.163, 30.599, 15.445], [4.955, 25.293, 15.204], [2.274, 21.664, 17.681], [5.289, 16.42, 17.724], [1.863, 32.274, 17.739], [4.84, 26.961, 17.676], [3.72, 19.042, 17.701], [5.883, 34.849, 17.724], [3.422, 29.521, 17.705], [6.327, 24.315, 17.694], [6.51, 19.044, 17.666], [3.107, 34.879, 17.728], [6.183, 29.58, 17.729], [3.562, 24.327, 17.701], [5.045, 21.678, 17.792], [2.531, 16.355, 17.619], [4.614, 32.184, 17.739], [2.077, 26.949, 17.673], [2.447, 18.122, 20.089], [4.51, 33.956, 20.089], [1.983, 28.678, 20.089], [4.974, 23.4, 20.089], [6.47, 20.761, 20.089], [3.015, 36.595, 20.089], [6.006, 31.317, 20.089], [3.479, 26.039, 20.089], [3.711, 20.761, 20.089], [5.774, 36.595, 20.089], [3.247, 31.317, 20.089], [6.238, 26.039, 20.089], [5.206, 18.122, 20.089], [1.751, 33.956, 20.089], [4.742, 28.678, 20.089], [2.215, 23.4, 20.089], [5.129, 19.881, 22.444], [1.674, 35.715, 22.444], [4.665, 30.437, 22.444], [2.138, 25.159, 22.444], [6.624, 17.242, 22.444], [3.17, 33.076, 22.444], [6.161, 27.798, 22.444], [3.633, 22.52, 22.444], [3.865, 17.242, 22.444], [5.929, 33.076, 22.444], [3.401, 27.798, 22.444], [6.392, 22.52, 22.444], [2.37, 19.881, 22.444], [4.433, 35.715, 22.444], [1.906, 30.437, 22.444], [4.897, 25.159, 22.444]]}, "structure_relaxed_by_DFT": {"cell_angstrom": [[5.518, 0.0, 0.0], [-0.927, 21.111, 0.0], [0.0, 0.0, 27.944]], "elements": ["Hf", "Hf", "Hf", "Hf", "O", "O", "O", "O", "O", "O", "O", "O", "O", "O", "O", "O", "O", "O", "O", "O", "Si", "Si", "Si", "Si", "Si", "Si", "Si", "Si", "O", "O", "O", "O", "O", "O", "O", "O", "O", "O", "O", "O", "O", "O", "O", "O", "Hf", "Hf", "Hf", "Hf", "Hf", "Hf", "Hf", "Hf", "O", "O", "O", "O", "O", "O", "O", "O", "O", "O", "O", "O", "O", "O", "O", "O", "Si", "Si", "Si", "Si", "Si", "Si", "Si", "Si", "O", "O", "O", "O", "O", "O", "O", "O", "O", "O", "O", "O", "O", "O", "O", "O", "Hf", "Hf", "Hf", "Hf", "Al", "Al", "Al", "Al", "Al", "Al", "Al", "Al", "Al", "Al", "Al", "Al", "Sc", "Sc", "Sc", "Sc", "Al", "Al", "Al", "Al", "Al", "Al", "Al", "Al", "Al", "Al", "Al", "Al", "Sc", "Sc", "Sc", "Sc", "Al", "Al", "Al", "Al", "Al", "Al", "Al", "Al", "Al", "Al", "Al", "Al", "Sc", "Sc", "Sc", "Sc", "Al", "Al", "Al", "Al", "Al", "Al", "Al", "Al", "Al", "Al", "Al", "Al", "Sc", "Sc", "Sc", "Sc"], "positions_angstrom": [[0.787, 1.461, 5.626], [4.694, 6.739, 5.626], [3.083, 12.017, 5.626], [1.471, 17.295, 5.626], [1.772, 3.197, 5.501], [0.16, 8.475, 5.501], [4.068, 13.753, 5.501], [2.456, 19.031, 5.501], [3.321, 5.29, 5.5], [1.71, 10.568, 5.5], [0.098, 15.846, 5.5], [4.933, 0.012, 5.5], [4.683, 2.662, 5.895], [3.071, 7.94, 5.895], [1.46, 13.218, 5.895], [-0.152, 18.496, 5.895], [2.343, 0.309, 6.289], [0.731, 5.587, 6.289], [4.638, 10.865, 6.289], [3.027, 16.143, 6.289], [2.073, 4.594, 6.246], [0.462, 9.872, 6.246], [4.368, 15.15, 6.246], [2.757, 20.428, 6.246], [4.738, 2.62, 7.476], [3.127, 7.898, 7.476], [1.516, 13.176, 7.476], [-0.096, 18.454, 7.476], [0.556, 1.631, 7.64], [4.463, 6.909, 7.64], [2.851, 12.187, 7.64], [1.24, 17.465, 7.64], [2.191, 4.507, 7.919], [0.579, 9.785, 7.919], [4.486, 15.063, 7.919], [2.875, 20.34, 7.919], [3.47, 2.039, 8.279], [1.858, 7.317, 8.279], [0.247, 12.595, 8.279], [4.154, 17.873, 8.279], [4.924, 4.003, 8.279], [3.313, 9.281, 8.279], [1.701, 14.559, 8.279], [0.09, 19.837, 8.279], [2.064, 0.515, 8.593], [0.452, 5.793, 8.593], [4.359, 11.071, 8.593], [2.748, 16.349, 8.593], [3.153, 3.799, 9.679], [1.51, 9.08, 9.641], [-0.066, 14.331, 9.617], [3.878, 19.624, 9.662], [0.278, 0.333, 9.946], [4.173, 5.592, 9.948], [2.499, 10.929, 9.951], [1.048, 16.091, 9.973], [1.793, 2.233, 10.015], [0.123, 7.542, 9.962], [4.023, 12.854, 9.952], [2.545, 17.967, 10.069], [1.365, 5.098, 10.447], [-0.296, 10.291, 10.309], [4.036, 15.428, 10.813], [2.076, 20.737, 10.314], [4.718, 2.777, 10.633], [3.016, 7.961, 10.599], [1.394, 13.37, 10.707], [-0.082, 18.532, 10.649], [0.456, 1.722, 10.778], [4.34, 6.983, 10.74], [2.704, 12.327, 10.742], [1.168, 17.482, 10.802], [1.559, 4.956, 12.101], [-0.128, 10.218, 11.958], [3.988, 15.504, 12.462], [2.362, 20.77, 11.937], [2.914, 4.033, 11.958], [1.204, 9.241, 11.887], [-0.223, 14.714, 13.078], [3.75, 19.884, 11.887], [0.487, 1.585, 12.361], [4.401, 6.918, 12.329], [2.896, 12.234, 12.313], [1.132, 17.32, 12.385], [0.387, 4.243, 12.994], [4.144, 9.624, 12.812], [2.686, 14.818, 13.198], [1.366, 19.988, 12.966], [3.34, 1.141, 12.485], [1.797, 6.348, 12.966], [0.172, 11.66, 12.561], [3.968, 17.05, 13.069], [4.37, 2.794, 12.772], [2.79, 8.16, 12.678], [1.251, 13.247, 12.91], [-0.275, 18.746, 12.816], [4.894, 19.9, 15.479], [1.766, 35.686, 15.156], [4.959, 30.337, 15.366], [2.214, 25.096, 15.41], [6.432, 17.476, 15.456], [3.217, 33.311, 15.407], [6.261, 27.904, 14.987], [3.62, 22.65, 15.466], [3.694, 17.313, 14.969], [6.002, 33.145, 15.479], [3.525, 27.989, 15.315], [6.366, 22.699, 15.362], [2.138, 20.013, 15.095], [4.5, 35.845, 15.393], [2.145, 30.583, 15.496], [4.954, 25.278, 15.208], [2.268, 21.724, 17.696], [5.277, 16.448, 17.746], [1.868, 32.31, 17.764], [4.833, 26.986, 17.7], [3.739, 19.032, 17.722], [5.904, 34.845, 17.747], [3.416, 29.537, 17.752], [6.339, 24.32, 17.709], [6.506, 19.063, 17.702], [3.122, 34.894, 17.754], [6.156, 29.581, 17.728], [3.557, 24.326, 17.712], [5.042, 21.683, 17.773], [2.517, 16.375, 17.577], [4.616, 32.207, 17.732], [2.074, 26.97, 17.681], [2.452, 18.159, 20.105], [4.516, 33.993, 20.105], [1.989, 28.715, 20.105], [4.98, 23.437, 20.105], [6.475, 20.798, 20.105], [3.021, 36.632, 20.105], [6.012, 31.354, 20.105], [3.484, 26.076, 20.105], [3.716, 20.798, 20.105], [5.78, 36.632, 20.105], [3.252, 31.354, 20.105], [6.244, 26.076, 20.105], [5.212, 18.159, 20.105], [1.757, 33.993, 20.105], [4.748, 28.715, 20.105], [2.221, 23.437, 20.105], [5.134, 19.918, 22.46], [1.68, 35.752, 22.46], [4.671, 30.474, 22.46], [2.143, 25.196, 22.46], [6.63, 17.279, 22.46], [3.175, 33.113, 22.46], [6.166, 27.835, 22.46], [3.639, 22.557, 22.46], [3.871, 17.279, 22.46], [5.934, 33.113, 22.46], [3.407, 27.835, 22.46], [6.398, 22.557, 22.46], [2.375, 19.918, 22.46], [4.439, 35.752, 22.46], [1.912, 30.474, 22.46], [4.903, 25.196, 22.46]]}, "notes_on_the_results": {"warnings": ["The ceramic's top, from which the height is taken, is at its highest O, and 0.42 Å above the bare face's. Of the atoms in its outer 1 Å, 6 of 16 O have risen by 0.18 to 1.10 Å, 3 of 4 Hf have risen by 0.15 to 0.29 Å, 1 of 4 Si has risen by 0.42 Å, 2 of 16 O have sunk by 0.22 to 0.29 Å and 1 of 4 Si has sunk by 0.11 Å. The rest have kept their heights within 0.1 Å.", "By PET-MAD's energies of known phases, these two would react, by 0.31 eV an atom. This is their contact before any new phase has grown."]}, "run_times": ["search of a film's placings with PET-MAD (160 atoms): 146 s on 16 vCPUs (Intel Xeon).", "r²SCAN+rVV10 relaxation of a slab, 5 runs (64 to 160 atoms): 61 to 406 s each on 16 vCPUs (AMD EPYC, Intel Xeon).", "r²SCAN+rVV10 levels of a slab (160 atoms): 128 s on 16 vCPUs (Intel Xeon)."]}